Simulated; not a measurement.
{"formula": "XeF2", "space_group": "I4/mmm", "property": "refractive index and optical absorption", "method": {"name": "r²SCAN with spin–orbit coupling, by independent particles, with the shift that would give HSE06's gap without the coupling, and without excitons, local fields or phonons", "program": "dft", "known_error": "In our tests it missed 15 measured gaps of compounds of Tl, Pb or Bi by 0.4 eV on average, mostly too low, and eight refractive indices were 4% too high."}, "notes": ["Each transition is smeared by 0.1 eV, which limits how well an onset is placed.", "Local fields, which are strong in a molecule or a molecular ion, would lower the index most along its bonds, and can halve the birefringence.", "The onsets rest on HSE06's gap, which is too narrow in such crystals, and leave out excitons, which lower a real edge and so take back much of that error, or reverse it. In our two tests, that gap lay 0.3 and 0.4 eV above the measured edge of absorption.", "The remaining notes are on the crystal's structure and ground state.", "In a crystal of molecules, the gap in r²SCAN+rVV10 was typically 35 to 45% narrower than by G₀W₀ in our tests.", "With spin–orbit coupling a gap in r²SCAN+rVV10 is usually too narrow, so it needn't be nearer the real one than the gap without."], "structure": {"cell": {"a": 4.147, "c": 7.029}, "sites": [["Xe", "2a", 0, 0, 0], ["F", "4e", 0, 0, 0.2865]], "relaxed_in": "r²SCAN+rVV10", "starting_structure": "a measured one from the Crystallography Open Database"}, "values": {"refractive_index_at_long_wavelengths": 1.71, "electronic_permittivity": 2.94, "refractive_index_at_589_nm": 1.75, "refractive_index_at_589_nm_by_polarisation": {"across c": 1.5, "along c": 2.15}, "birefringence_at_long_wavelengths": 0.595, "birefringence_at_589_nm": 0.645, "abbe_number": 32, "onset_of_direct_absorption_at_1_per_μm_eV": 4.76, "onset_above_band_gap_eV": 0.77, "onset_of_direct_absorption_at_10_per_μm_eV": 6.41, "direct_absorption_at_589_nm_per_μm": 0, "efficiency_of_an_ideal_solar_cell_0.5_μm_thick_by_direct_absorption_percent": 0.0}, "ground_state": {"method": "r²SCAN+rVV10", "program": "dft", "energy_above_hull_meV_per_atom": 0, "magnetic_order": "none"}, "notes_on_the_results": {"notes": ["Every transition is moved up by 1.21 eV, which without the coupling would make the least direct gap 4.32 eV, as in HSE06. The coupling narrows r²SCAN's least direct gap by 0.29 eV, to 2.83 eV, which the shift makes 4.04 eV. It narrows r²SCAN's band gap by 0.29 eV, and the same change turns the 4.28 eV in HSE06 into 3.99 eV.", "Direct absorption that is under 1 per μm, but can still matter in a thick piece, begins at the least direct gap of 4.04 eV.", "Some polarisation reaches 1 per μm at 4.60 eV, and at 4.84 eV all of them do, a spread of 0.24 eV. By axis, it is first reached at 4.84 eV across c and 4.60 eV along c.", "Up to 11 eV, the mean ε₂, smoothed by 0.1 eV, has a peak of 11 at 7.1 eV.", "Without the coupling, by the same functional and shift, absorption would reach 1 per μm at 4.75 eV, which is 0.47 eV above its band gap of 4.28 eV; the spread between polarisations would be 0.36 eV; the index at 589 nm would be 1.75; the Abbe number would be 32.6; a film's efficiency would be 0.0%.", "The remaining notes are on the crystal's structure and ground state.", "Its volume ends 7% smaller than in the measured structure from which it began. The calculation leaves out thermal and zero-point expansion.", "An estimate puts this formula's other structure higher. It rests on a stored DFT result in the DFT code's r²SCAN, shifted by a fit to the scale of the DFT code's r²SCAN+rVV10. Only the shift depends on a structure that a learned potential relaxed."]}, "run_times": {"this_property": ["r²SCAN single point, 2 runs (3 atoms): 2 s (144 k-points) and 6 s (600 k-points) on 4 vCPUs (AMD EPYC).", "r²SCAN single point with band energies, 2 runs (3 atoms, 144 k-points): 5 s (bands at 9 k-points) and 6 s (bands at 91 k-points) on 4 vCPUs (AMD EPYC).", "HSE06 single point with band energies (3 atoms, 75 k-points, bands at 4 k-points): 8 s on 16 vCPUs (AMD EPYC).", "r²SCAN+SOC single point with band energies (3 atoms, 144 k-points, with a search for the band edges over many further k-points): 8 s on 4 vCPUs (AMD EPYC).", "r²SCAN+SOC single point with independent-particle optics (3 atoms, 245 k-points, 52,920-point k-mesh for the optics, 48 bands): 1.9 min on 16 vCPUs (AMD EPYC).", "r²SCAN single point with independent-particle optics (3 atoms, 245 k-points, 52,920-point k-mesh for the optics, 24 bands): 25 s on 16 vCPUs (AMD EPYC).", "r²SCAN single point with independent-particle optics (3 atoms, 245 k-points, 24 bands, k·p interpolation between the k-points): 13 s on 4 vCPUs (AMD EPYC).", "Together these used 43 vCPU-minutes."]}}